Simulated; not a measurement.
{"fragment": "Ru(EtCp)2", "formula": "RuC14H18", "covered_by": "(EtCp)*, 1 in the cell, or 0.6 a nm²", "abbreviations": {"EtCp": "ethylcyclopentadienyl, C7H9"}, "face": "Ru(0001)", "about": "Part of a network of reactions for the thermal atomic layer deposition of Ru on itself. The slab was cut from the crystal at rev-vdW-DF2's lattice (a = 2.711, c = 4.276 Å), and is 6.4 Å thick, with its lowest 50% of atoms held. In rev-vdW-DF2's tests of this slab with Cl, CO and an adatom, a finer k-mesh than the energies' moved an energy of adsorption by up to 0.01 eV (0.5%), a wider cell (where the site was the same) by 0.01 eV (0.6%), and more held layers by 0.07 eV (3.3%), where the percentages are of those energies' mean size.", "method": "Plane-wave PAW DFT in our DFT code. rev-vdW-DF2 made the structures and vibrations, from starts that learned potentials proposed, and r²SCAN+rVV10, optB88-vdW and RPBE are single points on those structures. optB88-vdW is close kin to rev-vdW-DF2, so their agreement shows little. RPBE has no dispersion, so it binds large fragments too weakly, to the slab and to each other. A star marks what is adsorbed. Energies are electronic, with no zero-point energy unless they say so. PET-MAD ran with D3 dispersion. The slab is Ru100, with its lowest 50 atoms held, in a cell of 1.59 nm² by 30 Å, with a dipole correction. Its k-mesh is 2×2 shifted for structures and 3×3 shifted for energies, which are extrapolated from a Gaussian smearing of 0.2 eV. Each energy had a search for lower electronic states. rev-vdW-DF2's also tested for a magnet, and the other methods have spin only where it found one. In a bond or a structure the slab's atoms are marked (s) and the layer's (l), and z is from the slab's highest atom under the layer alone. Atoms count as bonded within 1.22 times the sum of their covalent radii plus 0.1 Å, and hollows of different stacking aren't told apart. Wavenumbers are with the slab held still, so by the reduced mass the stretch of a bond to one of its atoms is too low, by up to about half where that atom is much the lighter. The layer is held still too, so the stretch of a heavy atom's bond to one of its light atoms can be several times too low. The layer's copies are spectators, and whatever the equation names is added to them. Every structure has that same count, which stay whole on the slab but are arranged anew, and its energy is taken against the layer alone, as its own search arranged it, which needn't be the lowest way. What is added can squeeze the spectators into the rest of a small cell, which can cost more than on a wide face at this coverage. Only a metal atom that is added, bare or in a complex, may bond to spectators, and not if one of its ligands is their like. Any other bond to one counts as another species, and so as another step. Whether such a layer would form, or last at a process's temperature, isn't tested here.", "the_layer_alone_in_rev-vdW-DF2": {"copies_by_their_bonds": {"C to 1 Ru (×5); H to 1 Ru": 1}}, "known_errors": ["Against 9 binding energies of H, O and small molecules on Ru, Rh and Ir, derived from measurements, the mean absolute error was 0.33 eV (29% of the mean size) in rev-vdW-DF2, 0.49 (43%) in r²SCAN+rVV10, 0.33 (29%) in optB88-vdW and 0.29 (25%) in RPBE. In rev-vdW-DF2, all of them were too strong. RPBE's error is mostly that of NH₃ and two alkanes, which it binds too weakly or not at all. In rev-vdW-DF2, 7 differences between them of over 0.2 eV (0.61 on average) were 25% off, and 100% had the right sign. So rev-vdW-DF2 missed our pass mark (0.2 eV and 25%, with differences under 50% off and 85% right in sign). Trends between faces are barely tested. No measured case had a halogen, a precursor or a large ligand, or was on Mo or a compound.", "In all 26 whole reactions that were checked against tabulated enthalpies (of metal halides, carbonyls and RuO₄), all four methods put the way from the gaseous precursor to the film too far uphill, by a mean 1.6 to 1.9 eV a molecule (47% to 57% of the mean size). Their spread doesn't show this error, and how it's shared among the steps is unknown.", "That check is of clean faces. Among spectators only two values were checked, water's binding among O on Ru and CO's barrier to burning among O on Rh (with 0.44 of a layer, against the measured 0.5), and the mean absolute error was 0.18 eV (20% of the mean size) in rev-vdW-DF2, 0.33 (37%) in r²SCAN+rVV10, 0.18 (21%) in optB88-vdW and 0.27 (30%) in RPBE. These are too few for a pass.", "A lower arrangement may exist. A fragment that is no step's reactant has seldom had such a start.", "Of 161 random states and tops on covered faces, a search twice as long from another seed found one lower by over 0.1 eV for 29 (18%), by 1.12 eV at most, and only a higher one for 25. It found one for 1 of the 2 that had none.", "In 14 random cases with no spin in the narrower cells, VASP's r²SCAN+rVV10 gave the saddles' heights over their two ends within 0.008 eV of this program's on average (1.0% of their mean size), and 0.04 eV at worst."], "search": "The learned potential PET-MAD relaxed 56 starts, and then 32 changes to the lowest. The starts brought the free molecule down onto the layer or into a hole in it, or took its poses from the clean face, so a lower form may lie behind a barrier. Another learned potential relaxed the lowest again. DFT relaxed 5 of the proposed structures.", "reaction": "Ru(EtCp)2(g) → Ru(EtCp)2*", "its_energy_eV": {"covered": {"rev-vdW-DF2": -1.28, "r²SCAN+rVV10": -1.58, "optB88-vdW": -1.36, "RPBE": 0.73, "range": "2.31 eV, 187% of their mean size (0.30 eV without RPBE)", "signs": "differ, but only by RPBE's"}, "clean": {"rev-vdW-DF2": -1.45, "r²SCAN+rVV10": -1.83, "optB88-vdW": -1.45, "RPBE": 0.58}}, "rise_from_the_clean_face_eV": {"rev-vdW-DF2": 0.17, "r²SCAN+rVV10": 0.25, "optB88-vdW": 0.1, "RPBE": 0.15, "range": "0.15 eV, 90% of their mean size (0.15 eV without RPBE)", "signs": "agree"}, "in_rev-vdW-DF2": {"bonded": "C to 1 Ru (×3); H to 1 Ru", "bonded_on_the_clean_face": "C to 1 Ru (×3); H to 1 Ru", "bonds_to_the_slab_Å": {"C28–Ru(s)": [2.36], "C30–Ru(s)": [2.38], "H31–Ru(s)": [1.98], "C32–Ru(s)": [2.39]}, "own_bonds_Å": {"C2–C6": 1.53, "Ru1–C9": 2.2, "C6–C9": 1.5, "Ru1–C10": 2.18, "C9–C10": 1.44, "Ru1–C12": 2.17, "C10–C12": 1.43, "Ru1–C14": 2.17, "C12–C14": 1.44, "Ru1–C16": 2.18, "C9–C16": 1.44, "C14–C16": 1.43, "C18–C22": 1.52, "Ru1–C25": 2.21, "C22–C25": 1.5, "Ru1–C26": 2.19, "C25–C26": 1.43, "Ru1–C28": 2.19, "C26–C28": 1.45, "Ru1–C30": 2.24, "C28–C30": 1.49, "C30–H31": 1.14, "Ru1–C32": 2.21, "C25–C32": 1.45, "C30–C32": 1.48}, "bader_charge_e": -0.04, "bader_charges_e": {"Ru1": 0.63, "C2": 0.03, "C6": 0.07, "C9": -0.08, "C10": -0.11, "C12": -0.1, "C14": -0.1, "C16": -0.11, "C18": 0.03, "C22": 0.06, "C25": -0.08, "C26": -0.11, "C28": -0.21, "C30": -0.24, "C32": -0.21}, "work_function_eV": {"the_layer_alone": 4.48, "with_it": 3.71}, "wavenumbers_cm-1": "26 30 42 46 57 65 76 88 99 125 142 177 192 222 233 247 276 334 363 368 391 405 425 436 457 516 533 577 591 605 616 707 738 761 764 767 802 810 813 823 848 850 872 888 898 901 964 975 1002 1010 1030 1037 1042 1047 1056 1059 1061 1134 1141 1190 1213 1225 1235 1245 1270 1286 1298 1338 1346 1356 1362 1363 1380 1388 1421 1429 1431 1443 1447 1453 1454 2491 2729 2900 2930 2934 2938 2939 2995 2998 3013 3013 3075 3087 3122 3129 3140 3140 3147", "to_the_nearest_spectators_Å": ["H4–H(l) 2.32"], "structure_Å": "Ru1 0.00 0.00 4.10; C2 -3.83 0.49 3.91; H3 -3.32 -0.09 3.12; H4 -4.69 0.99 3.43; H5 -4.23 -0.21 4.65; C6 -2.90 1.52 4.54; H7 -2.60 2.27 3.78; H8 -3.46 2.09 5.31; C9 -1.67 0.94 5.17; C10 -1.48 -0.40 5.65; H11 -2.21 -1.20 5.59; C12 -0.17 -0.51 6.21; H13 0.27 -1.40 6.65; C14 0.47 0.77 6.08; H15 1.48 1.02 6.41; C16 -0.45 1.66 5.44; H17 -0.27 2.70 5.19; C18 2.74 -3.01 4.13; H19 2.97 -4.04 4.43; H20 3.57 -2.66 3.50; H21 2.71 -2.38 5.04; C22 1.42 -2.95 3.37; H23 0.60 -3.42 3.95; H24 1.53 -3.56 2.44; C25 1.00 -1.58 2.94; C26 1.79 -0.39 2.91; H27 2.82 -0.31 3.25; C28 1.03 0.68 2.30; H29 1.28 1.74 2.34; C30 -0.28 0.13 1.89; H31 -1.23 0.77 1.92; C32 -0.28 -1.28 2.33; H33 -1.16 -1.92 2.39; Ru(s) 1.26 0.84 -0.04; Ru(s) -1.49 0.85 -0.04; Ru(s) -0.13 -1.54 -0.04; H(l) -6.64 1.63 2.33"}, "run_times": ["a search for a fragment's layers with the learned potential PET-MAD (244 atoms): 4,527 s on 16 vCPUs (AMD EPYC).", "anneals by molecular dynamics, and relaxations with a learned potential, and not DFT (116 atoms): 98 s on one shared H100.", "relaxations with a learned potential, and not DFT, 2 runs (116 to 149 atoms): 2 to 3 s each on one shared H100.", "rev-vdW-DF2 relaxation of a slab in our DFT code, 10 runs (116 to 149 atoms): 309 to 1,467 s each on 16 vCPUs (AMD EPYC, Intel Xeon).", "rev-vdW-DF2 single point on a slab in our DFT code, with a search for lower electronic states, 2 runs (116 atoms): 65 to 842 s each on 16 vCPUs (AMD EPYC).", "a search for a fragment's poses with the learned potential PET-MAD (133 atoms): 593 s on 16 vCPUs (AMD EPYC).", "a search for a fragment's poses among spectators with the learned potential PET-MAD (149 atoms): 814 s on 16 vCPUs (AMD EPYC).", "a run of our DFT code that needed more memory, 3 runs (116 to 149 atoms): 450 to 692 s each on 16 vCPUs (Intel Xeon).", "rev-vdW-DF2 single point on a slab in our DFT code, with a search for lower electronic states, 3 runs (116 to 149 atoms): 605 to 1,023 s each on 32 vCPUs (AMD EPYC, Intel Xeon).", "r²SCAN+rVV10 single point on a slab in our DFT code, with a search for lower electronic states, 2 runs (116 to 149 atoms): 563 to 572 s each on 16 vCPUs (AMD EPYC).", "optB88-vdW single point on a slab in our DFT code, with a search for lower electronic states, 2 runs (116 to 149 atoms): 201 to 576 s each on 16 vCPUs (Intel Xeon).", "RPBE single point on a slab in our DFT code, with a search for lower electronic states, 2 runs (116 to 149 atoms): 123 to 159 s each on 16 vCPUs (AMD EPYC).", "rev-vdW-DF2 force constants of an adsorbate by finite differences in our DFT code, 6 runs (149 atoms): 1,389 to 3,022 s each on 16 vCPUs (AMD EPYC)."]}